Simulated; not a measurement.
{"formula": "Ca3La4O9", "space_group": "R3", "property": "second-order optical susceptibility", "method": {"name": "r²SCAN perturbation theory to third order, for the electrons at low frequency with the ions held", "program": "The DFT code, with our own scripts for the figures over directions", "known_error": "In our tests on 17 crystals with gaps over 1.5 eV in r²SCAN, a main entry was typically 15% from the one measured with infrared light and at worst 3 times it, in NaNO₂, and small entries were far rougher."}, "notes": ["The response has local fields but no excitons, and keeps r²SCAN's own gap, which is about 3.8 eV on its k-mesh, though a mesh can miss the band edges.", "d is half of χ⁽²⁾, in Voigt's notation with x along a and z along c. Symmetry, and Kleinman's at low frequency, gives the entries that aren't listed, and all change sign in the inverted crystal.", "A powder's d is Kurtz and Perry's root mean square over orientations, which ignores phase matching. The largest d is a size, without its sign.", "Miller's ratio is the powder's d over the cube of the mean linear susceptibility.", "The remaining notes are on the crystal's structure and ground state.", "The gap in r²SCAN is typically 20 to 30% too narrow, by our tests."], "caution": "Some of these results are doubtful; see the notes after them.", "structure": {"cell": {"a": 6.029, "c": 26.612}, "sites": [["Ca", "3a", 0, 0, 0], ["Ca", "3a", 0, 0, 0.1808], ["Ca", "3a", 0, 0, 0.5635], ["La", "3a", 0, 0, 0.3064], ["La", "3a", 0, 0, 0.4365], ["La", "3a", 0, 0, 0.7376], ["La", "3a", 0, 0, 0.8722], ["O", "9b", 0.0229, 0.6668, 0.036], ["O", "9b", 0.0269, 0.3381, 0.9225], ["O", "9b", 0.0233, 0.6948, 0.4857]], "relaxed_in": "r²SCAN", "starting_structure": "a guess, made by putting other elements into a known structure and scaling its cell"}, "values": {"powder_d_pm_per_V": 2.5, "largest_d_with_pump_and_harmonic_polarised_alike_pm_per_V": 3.62, "light_polarised_for_that_d": "at θ = 86° from z and φ = −1° from x", "d_pm_per_V": {"d11": -3.58, "d33": 0.66, "d22": -0.27, "d31": -0.26}, "refractive_indices_for_light_polarised": {"across c": 1.963, "along c": 1.938}, "miller_ratio_pm_per_V": 0.111}, "ground_state": {"method": "r²SCAN", "program": "dft", "energy_above_hull_meV_per_atom": 186, "magnetic_order": "none"}, "notes_on_the_results": {"notes": ["A vibration at Γ is imaginary, at 83i cm⁻¹, so in r²SCAN the crystal would distort, unless zero-point motion or heat holds it. The values are for the structure as it stands.", "The remaining notes are on the crystal's structure and ground state.", "The crystal's relaxation moved far from the starting structure."]}, "run_times": {"this_property": ["r²SCAN DFPT Raman tensors and χ⁽²⁾ with their ground state (16 atoms, 3×3×3 k-mesh, 4×4×4 k-mesh for the density and further k-points of its own for the field's response): 63 s on 16 vCPUs (AMD EPYC)."]}}